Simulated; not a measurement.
{"series": "Dopants on 0.463% of the Ge sites of Ge (2.0×10²⁰ cm⁻³)", "what_changes": "the dopant", "about": "These values are gathered from the members' own records, and the series may have further members that aren't given here. A pair of members is compared in the methods that have both. The methods disagree on it if two put it in opposite orders, each by more than any stated margin, and it's otherwise too close to tell if one is within that margin. Signs are counted likewise. A percentage is null where the mean size is within the margin. Agreement between methods doesn't show that they're right.", "quantities": [{"quantity": "free electrons for each dopant, with holes negative", "methods_and_checks": ["Plane-wave PAW calculations in VASP 6.6.1 (our patched build) of ordered supercells with the undoped lattice, on r²SCAN's structures (with rVV10 in a layered host), with no spin–orbit coupling. Our own script unfolds their bands onto the host's."], "members": [{"member": "B", "note": "In r²SCAN and TASK the undoped host has a valley further into the gap than the edge that is followed.", "r²SCAN": -1.0, "TASK": -1.0, "LAK": -1.0}, {"member": "C", "note": "In r²SCAN, TASK and LAK other states lie between the host's edges, so the cell's own gap is narrower. In r²SCAN and TASK the undoped host has a valley further into the gap than the edge that is followed.", "r²SCAN": 0.0, "TASK": 0.0, "LAK": 0.0}, {"member": "N", "note": "In LAK it has a moment. In r²SCAN and TASK the undoped host has a valley further into the gap than the edge that is followed.", "r²SCAN": 0.0, "TASK": 0.0, "LAK": 0.0}, {"member": "Al", "note": "In r²SCAN and TASK the undoped host has a valley further into the gap than the edge that is followed.", "r²SCAN": -1.0, "TASK": -1.0, "LAK": -1.0}, {"member": "Si", "note": "In r²SCAN and TASK other states lie between the host's edges, so the cell's own gap is narrower. In r²SCAN and TASK the undoped host has a valley further into the gap than the edge that is followed.", "r²SCAN": 0.0, "TASK": 0.0, "LAK": 0.0}, {"member": "P", "note": "In r²SCAN and TASK the undoped host has a valley further into the gap than the edge that is followed.", "r²SCAN": 1.0, "TASK": 1.0, "LAK": 1.0}, {"member": "Ga", "note": "In r²SCAN and TASK the undoped host has a valley further into the gap than the edge that is followed.", "r²SCAN": -1.0, "TASK": -1.0, "LAK": -1.0}, {"member": "As", "note": "In r²SCAN and TASK the undoped host has a valley further into the gap than the edge that is followed.", "r²SCAN": 1.0, "TASK": 1.0, "LAK": 1.0}, {"member": "In", "note": "In r²SCAN and TASK the undoped host has a valley further into the gap than the edge that is followed.", "r²SCAN": -1.0, "TASK": -1.0, "LAK": -1.0}, {"member": "Sn", "note": "In r²SCAN and TASK other states lie between the host's edges, so the cell's own gap is narrower. In r²SCAN and TASK the undoped host has a valley further into the gap than the edge that is followed.", "r²SCAN": 0.0, "TASK": 0.0, "LAK": 0.0}, {"member": "Sb", "note": "In r²SCAN and TASK the undoped host has a valley further into the gap than the edge that is followed.", "r²SCAN": 1.0, "TASK": 1.0, "LAK": 1.0}, {"member": "Te", "note": "In TASK and LAK it has a moment. In r²SCAN, TASK and LAK its carriers are neither clearly free nor clearly bound. In r²SCAN and TASK the undoped host has a valley further into the gap than the edge that is followed."}, {"member": "Bi", "note": "In r²SCAN and TASK the undoped host has a valley further into the gap than the edge that is followed.", "r²SCAN": 1.0, "TASK": 1.0, "LAK": 1.0}], "agreement": {"margin": 0.15, "all methods": {"on_each_member's_sign": {"agree": 8, "disagree": 0, "too_close_to_tell": 4}, "on_each_pair's_order": {"agree": 48, "disagree": 0, "too_close_to_tell": 18}}, "TASK against r²SCAN": {"on_each_member's_sign": {"agree": 8, "disagree": 0, "too_close_to_tell": 4}, "on_each_pair's_order": {"agree": 48, "disagree": 0, "too_close_to_tell": 18}, "mean_difference": 0.0, "mean_absolute_difference_as_percent_of_the_mean_size": 0.0, "mean_absolute_difference_in_changes_between_members_as_percent_of_their_mean_size": 0.0}, "LAK against r²SCAN": {"on_each_member's_sign": {"agree": 8, "disagree": 0, "too_close_to_tell": 4}, "on_each_pair's_order": {"agree": 48, "disagree": 0, "too_close_to_tell": 18}, "mean_difference": 0.0, "mean_absolute_difference_as_percent_of_the_mean_size": 0.0, "mean_absolute_difference_in_changes_between_members_as_percent_of_their_mean_size": 0.0}}}, {"quantity": "the gap between the cell's own filled and empty bands, at the undoped lattice, in eV", "methods_and_checks": ["Plane-wave PAW calculations in VASP 6.6.1 (our patched build) of ordered supercells with the undoped lattice, on r²SCAN's structures (with rVV10 in a layered host), with no spin–orbit coupling. Our own script unfolds their bands onto the host's. It's over the k-points that were run, and counts the dopant's own bands. It's negative where they overlap, and isn't given where the carriers are clearly free or a band is partly filled."], "members": [{"member": "B", "note": "In r²SCAN and TASK the undoped host has a valley further into the gap than the edge that is followed."}, {"member": "C", "note": "In r²SCAN, TASK and LAK other states lie between the host's edges, so the cell's own gap is narrower. In r²SCAN and TASK the undoped host has a valley further into the gap than the edge that is followed.", "r²SCAN": 0.239, "TASK": 0.531, "LAK": 0.581}, {"member": "N", "note": "In LAK it has a moment. In r²SCAN and TASK the undoped host has a valley further into the gap than the edge that is followed."}, {"member": "Al", "note": "In r²SCAN and TASK the undoped host has a valley further into the gap than the edge that is followed."}, {"member": "Si", "note": "In r²SCAN and TASK other states lie between the host's edges, so the cell's own gap is narrower. In r²SCAN and TASK the undoped host has a valley further into the gap than the edge that is followed.", "r²SCAN": 0.396, "TASK": 0.72, "LAK": 0.755}, {"member": "P", "note": "In r²SCAN and TASK the undoped host has a valley further into the gap than the edge that is followed."}, {"member": "Ga", "note": "In r²SCAN and TASK the undoped host has a valley further into the gap than the edge that is followed."}, {"member": "As", "note": "In r²SCAN and TASK the undoped host has a valley further into the gap than the edge that is followed."}, {"member": "In", "note": "In r²SCAN and TASK the undoped host has a valley further into the gap than the edge that is followed."}, {"member": "Sn", "note": "In r²SCAN and TASK other states lie between the host's edges, so the cell's own gap is narrower. In r²SCAN and TASK the undoped host has a valley further into the gap than the edge that is followed.", "r²SCAN": 0.39, "TASK": 0.71, "LAK": 0.747}, {"member": "Sb", "note": "In r²SCAN and TASK the undoped host has a valley further into the gap than the edge that is followed."}, {"member": "Te", "note": "In TASK and LAK it has a moment. In r²SCAN, TASK and LAK its carriers are neither clearly free nor clearly bound. In r²SCAN and TASK the undoped host has a valley further into the gap than the edge that is followed."}, {"member": "Bi", "note": "In r²SCAN and TASK the undoped host has a valley further into the gap than the edge that is followed."}], "agreement": {"margin": 0.01, "all methods": {"on_each_member's_sign": {"agree": 3, "disagree": 0}, "on_each_pair's_order": {"agree": 2, "disagree": 0, "too_close_to_tell": 1}}, "TASK against r²SCAN": {"on_each_member's_sign": {"agree": 3, "disagree": 0}, "on_each_pair's_order": {"agree": 2, "disagree": 0, "too_close_to_tell": 1}, "mean_difference": 0.312, "mean_absolute_difference_as_percent_of_the_mean_size": 91.3, "mean_absolute_difference_in_changes_between_members_as_percent_of_their_mean_size": 20.4}, "LAK against r²SCAN": {"on_each_member's_sign": {"agree": 3, "disagree": 0}, "on_each_pair's_order": {"agree": 2, "disagree": 0, "too_close_to_tell": 1}, "mean_difference": 0.353, "mean_absolute_difference_as_percent_of_the_mean_size": 103.2, "mean_absolute_difference_in_changes_between_members_as_percent_of_their_mean_size": 10.8}}}, {"quantity": "the change in the gap between the host's band edges, at the undoped lattice, in eV", "methods_and_checks": ["Plane-wave PAW calculations in VASP 6.6.1 (our patched build) of ordered supercells with the undoped lattice, on r²SCAN's structures (with rVV10 in a layered host), with no spin–orbit coupling. Our own script unfolds their bands onto the host's. None of these functionals has the carriers' dynamical screening, which narrows a real doped crystal's gap, and only the hybrid has part of their exchange. The gap's narrowing by carriers missed our check: for Si in β-Ga₂O₃ and Zn in GaAs, HSE06 gave only about 12% of that inferred from measurements, and the meta-GGAs about 5%. It missed our check on the differences between one host's dopants. The array's shape matters. For 147 dopants in two shapes of cell, scaled to one concentration, r²SCAN's change of gap differed by a median of 0.012 eV (28% of it), and for one in ten by over 0.04 eV, or more than its own size. The edges are the host's own, at Γ and at L, and each is the mean of any states that the dopant splits, at one k-point of the cell. Its own states, a split-off one or another valley may lie further into the gap."], "members": [{"member": "B", "note": "In r²SCAN and TASK the undoped host has a valley further into the gap than the edge that is followed.", "r²SCAN": -0.009, "TASK": -0.012, "LAK": -0.011}, {"member": "C", "note": "In r²SCAN, TASK and LAK other states lie between the host's edges, so the cell's own gap is narrower. In r²SCAN and TASK the undoped host has a valley further into the gap than the edge that is followed.", "r²SCAN": -0.025, "TASK": -0.033, "LAK": -0.029}, {"member": "N", "note": "In LAK it has a moment. In r²SCAN and TASK the undoped host has a valley further into the gap than the edge that is followed.", "r²SCAN": 0.049, "TASK": 0.044, "LAK": 0.044}, {"member": "Al", "note": "In r²SCAN and TASK the undoped host has a valley further into the gap than the edge that is followed.", "r²SCAN": -0.004, "TASK": -0.005, "LAK": -0.007}, {"member": "Si", "note": "In r²SCAN and TASK other states lie between the host's edges, so the cell's own gap is narrower. In r²SCAN and TASK the undoped host has a valley further into the gap than the edge that is followed.", "r²SCAN": 0.004, "TASK": 0.004, "LAK": 0.004}, {"member": "P", "note": "In r²SCAN and TASK the undoped host has a valley further into the gap than the edge that is followed.", "r²SCAN": -0.015, "TASK": -0.019, "LAK": -0.019}, {"member": "Ga", "note": "In r²SCAN and TASK the undoped host has a valley further into the gap than the edge that is followed.", "r²SCAN": -0.011, "TASK": -0.013, "LAK": -0.015}, {"member": "As", "note": "In r²SCAN and TASK the undoped host has a valley further into the gap than the edge that is followed.", "r²SCAN": -0.016, "TASK": -0.019, "LAK": -0.02}, {"member": "In", "note": "In r²SCAN and TASK the undoped host has a valley further into the gap than the edge that is followed.", "r²SCAN": -0.023, "TASK": -0.028, "LAK": -0.03}, {"member": "Sn", "note": "In r²SCAN and TASK other states lie between the host's edges, so the cell's own gap is narrower. In r²SCAN and TASK the undoped host has a valley further into the gap than the edge that is followed.", "r²SCAN": 0.0, "TASK": -0.001, "LAK": 0.0}, {"member": "Sb", "note": "In r²SCAN and TASK the undoped host has a valley further into the gap than the edge that is followed.", "r²SCAN": -0.003, "TASK": -0.006, "LAK": -0.007}, {"member": "Te", "note": "In TASK and LAK it has a moment. In r²SCAN, TASK and LAK its carriers are neither clearly free nor clearly bound. In r²SCAN and TASK the undoped host has a valley further into the gap than the edge that is followed.", "r²SCAN": -0.021, "TASK": -0.028, "LAK": -0.03}, {"member": "Bi", "note": "In r²SCAN and TASK the undoped host has a valley further into the gap than the edge that is followed.", "r²SCAN": -0.016, "TASK": -0.023, "LAK": -0.023}], "agreement": {"margin": 0.01, "all methods": {"on_each_member's_sign": {"agree": 8, "disagree": 0, "too_close_to_tell": 5}, "on_each_pair's_order": {"agree": 44, "disagree": 0, "too_close_to_tell": 34}}, "TASK against r²SCAN": {"on_each_member's_sign": {"agree": 8, "disagree": 0, "too_close_to_tell": 5}, "on_each_pair's_order": {"agree": 44, "disagree": 0, "too_close_to_tell": 34}, "mean_difference": -0.00377, "mean_absolute_difference_as_percent_of_the_mean_size": 25.0, "mean_absolute_difference_in_changes_between_members_as_percent_of_their_mean_size": 15.8}, "LAK against r²SCAN": {"on_each_member's_sign": {"agree": 8, "disagree": 0, "too_close_to_tell": 5}, "on_each_pair's_order": {"agree": 44, "disagree": 0, "too_close_to_tell": 34}, "mean_difference": -0.00408, "mean_absolute_difference_as_percent_of_the_mean_size": 27.0, "mean_absolute_difference_in_changes_between_members_as_percent_of_their_mean_size": 15.7}}}, {"quantity": "the change in the gap once the lattice is free, in eV", "methods_and_checks": ["Plane-wave PAW calculations in VASP 6.6.1 (our patched build) of ordered supercells with the undoped lattice, on r²SCAN's structures (with rVV10 in a layered host), with no spin–orbit coupling. Our own script unfolds their bands onto the host's. None of these functionals has the carriers' dynamical screening, which narrows a real doped crystal's gap, and only the hybrid has part of their exchange. The gap's narrowing by carriers missed our check: for Si in β-Ga₂O₃ and Zn in GaAs, HSE06 gave only about 12% of that inferred from measurements, and the meta-GGAs about 5%. It missed our check on the differences between one host's dopants. The array's shape matters. For 147 dopants in two shapes of cell, scaled to one concentration, r²SCAN's change of gap differed by a median of 0.012 eV (28% of it), and for one in ten by over 0.04 eV, or more than its own size. The edges are the host's own, at Γ and at L, and each is the mean of any states that the dopant splits, at one k-point of the cell. Its own states, a split-off one or another valley may lie further into the gap. To that is added the undoped host's change of gap, in r²SCAN, under the strain that would free the doped cell."], "members": [{"member": "B", "note": "In r²SCAN and TASK the undoped host has a valley further into the gap than the edge that is followed.", "r²SCAN": 0.007, "TASK": 0.003, "LAK": 0.004}, {"member": "C", "note": "In r²SCAN, TASK and LAK other states lie between the host's edges, so the cell's own gap is narrower. In r²SCAN and TASK the undoped host has a valley further into the gap than the edge that is followed.", "r²SCAN": -0.007, "TASK": -0.015, "LAK": -0.011}, {"member": "N", "note": "In LAK it has a moment. In r²SCAN and TASK the undoped host has a valley further into the gap than the edge that is followed.", "r²SCAN": 0.063, "TASK": 0.059, "LAK": 0.058}, {"member": "Al", "note": "In r²SCAN and TASK the undoped host has a valley further into the gap than the edge that is followed.", "r²SCAN": -0.005, "TASK": -0.006, "LAK": -0.009}, {"member": "Si", "note": "In r²SCAN and TASK other states lie between the host's edges, so the cell's own gap is narrower. In r²SCAN and TASK the undoped host has a valley further into the gap than the edge that is followed.", "r²SCAN": 0.006, "TASK": 0.006, "LAK": 0.006}, {"member": "Ga", "note": "In r²SCAN and TASK the undoped host has a valley further into the gap than the edge that is followed.", "r²SCAN": -0.011, "TASK": -0.013, "LAK": -0.015}, {"member": "In", "note": "In r²SCAN and TASK the undoped host has a valley further into the gap than the edge that is followed.", "r²SCAN": -0.03, "TASK": -0.035, "LAK": -0.037}, {"member": "Sn", "note": "In r²SCAN and TASK other states lie between the host's edges, so the cell's own gap is narrower. In r²SCAN and TASK the undoped host has a valley further into the gap than the edge that is followed.", "r²SCAN": -0.007, "TASK": -0.008, "LAK": -0.008}], "agreement": {"margin": 0.01, "all methods": {"on_each_member's_sign": {"agree": 3, "disagree": 0, "too_close_to_tell": 5}, "on_each_pair's_order": {"agree": 20, "disagree": 0, "too_close_to_tell": 8}}, "TASK against r²SCAN": {"on_each_member's_sign": {"agree": 3, "disagree": 0, "too_close_to_tell": 5}, "on_each_pair's_order": {"agree": 20, "disagree": 0, "too_close_to_tell": 8}, "mean_difference": -0.00313, "mean_absolute_difference_as_percent_of_the_mean_size": 18.4, "mean_absolute_difference_in_changes_between_members_as_percent_of_their_mean_size": 11.1}, "LAK against r²SCAN": {"on_each_member's_sign": {"agree": 3, "disagree": 0, "too_close_to_tell": 5}, "on_each_pair's_order": {"agree": 21, "disagree": 0, "too_close_to_tell": 7}, "mean_difference": -0.0035, "mean_absolute_difference_as_percent_of_the_mean_size": 20.6, "mean_absolute_difference_in_changes_between_members_as_percent_of_their_mean_size": 9.2}}}, {"quantity": "the Fermi level's depth into the valence band, in eV", "methods_and_checks": ["Plane-wave PAW calculations in VASP 6.6.1 (our patched build) of ordered supercells with the undoped lattice, on r²SCAN's structures (with rVV10 in a layered host), with no spin–orbit coupling. Our own script unfolds their bands onto the host's. The rise of the absorption edge, or of the Fermi level over the valence edge, missed our check: for 10 donors in oxides and GaN, HSE06's was always above the measured one, by a median of 0.24 eV, or 82%, and the meta-GGAs' by 0.23 to 0.29 eV. It had the right order in 39 of the 41 pairs of one lab's samples that differ by over 0.05 eV. Between two shapes of cell, for 120 donors and acceptors in r²SCAN, the dopant's effect on the Fermi level differed by a median of 0.006 eV (2% of its depth), and for one in ten by over 0.04 eV (9%). Its effect on the mass differed by under 4% of the mass for nine in ten."], "members": [{"member": "B", "note": "In r²SCAN and TASK the undoped host has a valley further into the gap than the edge that is followed.", "r²SCAN": 0.152, "TASK": 0.168, "LAK": 0.149}, {"member": "Al", "note": "In r²SCAN and TASK the undoped host has a valley further into the gap than the edge that is followed.", "r²SCAN": 0.151, "TASK": 0.167, "LAK": 0.148}, {"member": "Ga", "note": "In r²SCAN and TASK the undoped host has a valley further into the gap than the edge that is followed.", "r²SCAN": 0.152, "TASK": 0.167, "LAK": 0.148}, {"member": "In", "note": "In r²SCAN and TASK the undoped host has a valley further into the gap than the edge that is followed.", "r²SCAN": 0.148, "TASK": 0.163, "LAK": 0.143}], "agreement": {"margin": 0.03, "all methods": {"on_each_member's_sign": {"agree": 4, "disagree": 0}, "on_each_pair's_order": {"agree": 0, "disagree": 0, "too_close_to_tell": 6}}, "TASK against r²SCAN": {"on_each_member's_sign": {"agree": 4, "disagree": 0}, "on_each_pair's_order": {"agree": 0, "disagree": 0, "too_close_to_tell": 6}, "mean_difference": 0.0155, "mean_absolute_difference_as_percent_of_the_mean_size": 10.3, "mean_absolute_difference_in_changes_between_members_as_percent_of_their_mean_size": null}, "LAK against r²SCAN": {"on_each_member's_sign": {"agree": 4, "disagree": 0}, "on_each_pair's_order": {"agree": 0, "disagree": 0, "too_close_to_tell": 6}, "mean_difference": -0.00375, "mean_absolute_difference_as_percent_of_the_mean_size": 2.5, "mean_absolute_difference_in_changes_between_members_as_percent_of_their_mean_size": null}}}, {"quantity": "the holes' optical mass, in free electron masses", "methods_and_checks": ["Plane-wave PAW calculations in VASP 6.6.1 (our patched build) of ordered supercells with the undoped lattice, on r²SCAN's structures (with rVV10 in a layered host), with no spin–orbit coupling. Our own script unfolds their bands onto the host's. The masses missed our check against measured plasma energies: for 10 pairs of host and dopant, HSE06's median error was 32%, and the meta-GGAs' 19 to 34%. In HSE06, Mo in In₂O₃ got no mass, and counts as a miss. P in Ge was within 1%, Sn in In₂O₃ about 10% too light, C in GaAs 45% too heavy, and Nb in SrTiO₃ 65% too light. Two labs' masses for Al in ZnO themselves differ by a factor of 1.8. Between two shapes of cell, for 120 donors and acceptors in r²SCAN, the dopant's effect on the Fermi level differed by a median of 0.006 eV (2% of its depth), and for one in ten by over 0.04 eV (9%). Its effect on the mass differed by under 4% of the mass for nine in ten."], "members": [{"member": "B", "note": "In r²SCAN and TASK the undoped host has a valley further into the gap than the edge that is followed.", "r²SCAN": 0.253, "TASK": 0.232, "LAK": 0.261}, {"member": "Al", "note": "In r²SCAN and TASK the undoped host has a valley further into the gap than the edge that is followed.", "r²SCAN": 0.253, "TASK": 0.233, "LAK": 0.261}, {"member": "Ga", "note": "In r²SCAN and TASK the undoped host has a valley further into the gap than the edge that is followed.", "r²SCAN": 0.252, "TASK": 0.232, "LAK": 0.26}, {"member": "In", "note": "In r²SCAN and TASK the undoped host has a valley further into the gap than the edge that is followed.", "r²SCAN": 0.255, "TASK": 0.235, "LAK": 0.265}], "agreement": {"margin": 0.02, "all methods": {"on_each_member's_sign": {"agree": 4, "disagree": 0}, "on_each_pair's_order": {"agree": 0, "disagree": 0, "too_close_to_tell": 6}}, "TASK against r²SCAN": {"on_each_member's_sign": {"agree": 4, "disagree": 0}, "on_each_pair's_order": {"agree": 0, "disagree": 0, "too_close_to_tell": 6}, "mean_difference": -0.0202, "mean_absolute_difference_as_percent_of_the_mean_size": 8.0, "mean_absolute_difference_in_changes_between_members_as_percent_of_their_mean_size": null}, "LAK against r²SCAN": {"on_each_member's_sign": {"agree": 4, "disagree": 0}, "on_each_pair's_order": {"agree": 0, "disagree": 0, "too_close_to_tell": 6}, "mean_difference": 0.0085, "mean_absolute_difference_as_percent_of_the_mean_size": 3.4, "mean_absolute_difference_in_changes_between_members_as_percent_of_their_mean_size": null}}}, {"quantity": "the holes' optical mass over that of the undoped host's rigid bands with as many, less one, in %", "methods_and_checks": ["Plane-wave PAW calculations in VASP 6.6.1 (our patched build) of ordered supercells with the undoped lattice, on r²SCAN's structures (with rVV10 in a layered host), with no spin–orbit coupling. Our own script unfolds their bands onto the host's. Between two shapes of cell, for 120 donors and acceptors in r²SCAN, the dopant's effect on the Fermi level differed by a median of 0.006 eV (2% of its depth), and for one in ten by over 0.04 eV (9%). Its effect on the mass differed by under 4% of the mass for nine in ten."], "members": [{"member": "B", "note": "In r²SCAN and TASK the undoped host has a valley further into the gap than the edge that is followed.", "r²SCAN": 1.0, "TASK": 1.0, "LAK": 1.0}, {"member": "Al", "note": "In r²SCAN and TASK the undoped host has a valley further into the gap than the edge that is followed.", "r²SCAN": 1.0, "TASK": 1.0, "LAK": 1.0}, {"member": "Ga", "note": "In r²SCAN and TASK the undoped host has a valley further into the gap than the edge that is followed.", "r²SCAN": 0.0, "TASK": 0.0, "LAK": 0.0}, {"member": "In", "note": "In r²SCAN and TASK the undoped host has a valley further into the gap than the edge that is followed.", "r²SCAN": 1.0, "TASK": 2.0, "LAK": 2.0}], "agreement": {"margin": 8.0, "all methods": {"on_each_member's_sign": {"agree": 0, "disagree": 0, "too_close_to_tell": 4}, "on_each_pair's_order": {"agree": 0, "disagree": 0, "too_close_to_tell": 6}}, "TASK against r²SCAN": {"on_each_member's_sign": {"agree": 0, "disagree": 0, "too_close_to_tell": 4}, "on_each_pair's_order": {"agree": 0, "disagree": 0, "too_close_to_tell": 6}, "mean_difference": 0.25, "mean_absolute_difference_as_percent_of_the_mean_size": null, "mean_absolute_difference_in_changes_between_members_as_percent_of_their_mean_size": null}, "LAK against r²SCAN": {"on_each_member's_sign": {"agree": 0, "disagree": 0, "too_close_to_tell": 4}, "on_each_pair's_order": {"agree": 0, "disagree": 0, "too_close_to_tell": 6}, "mean_difference": 0.25, "mean_absolute_difference_as_percent_of_the_mean_size": null, "mean_absolute_difference_in_changes_between_members_as_percent_of_their_mean_size": null}}}, {"quantity": "the lattice's mean linear strain over the dopants' density, in Å³", "methods_and_checks": ["r²SCAN in VASP 6.6.1 (our patched build): the stress of an ordered supercell, relaxed at the undoped lattice, over the host's stiffness. Against measured lattices, for 17 dopants in Si, Ge, diamond, GaAs, GaSb and two oxides, the median error in the strain over the dopants' density was 0.25 Å³, or 9%, with every sign right, which passed our check. In those oxides, Nb's in SrTiO₃ was 1% too large, and Sn's in In₂O₃ 37% too small. It has no layered host."], "members": [{"member": "B", "note": "In r²SCAN and TASK the undoped host has a valley further into the gap than the edge that is followed.", "r²SCAN": -7.47}, {"member": "C", "note": "In r²SCAN, TASK and LAK other states lie between the host's edges, so the cell's own gap is narrower. In r²SCAN and TASK the undoped host has a valley further into the gap than the edge that is followed.", "r²SCAN": -8.75}, {"member": "N", "note": "In LAK it has a moment. In r²SCAN and TASK the undoped host has a valley further into the gap than the edge that is followed.", "r²SCAN": -7.07}, {"member": "Al", "note": "In r²SCAN and TASK the undoped host has a valley further into the gap than the edge that is followed.", "r²SCAN": 0.63}, {"member": "Si", "note": "In r²SCAN and TASK other states lie between the host's edges, so the cell's own gap is narrower. In r²SCAN and TASK the undoped host has a valley further into the gap than the edge that is followed.", "r²SCAN": -1.07}, {"member": "Ga", "note": "In r²SCAN and TASK the undoped host has a valley further into the gap than the edge that is followed.", "r²SCAN": -0.01}, {"member": "In", "note": "In r²SCAN and TASK the undoped host has a valley further into the gap than the edge that is followed.", "r²SCAN": 3.61}, {"member": "Sn", "note": "In r²SCAN and TASK other states lie between the host's edges, so the cell's own gap is narrower. In r²SCAN and TASK the undoped host has a valley further into the gap than the edge that is followed.", "r²SCAN": 3.62}]}, {"quantity": "the scattering potential for holes, in eV Å³", "methods_and_checks": ["Plane-wave PAW calculations in VASP 6.6.1 (our patched build) of ordered supercells with the undoped lattice, on r²SCAN's structures (with rVV10 in a layered host), with no spin–orbit coupling. Our own script unfolds their bands onto the host's. The array folds host states near the valence edge onto each other, and the dopant's self-consistent potential mixes them. The scattering potential is the root-mean-square matrix element between those that first become nearly level, about 0.16 eV from the edge and 0.37 Å⁻¹ apart, times the cell's volume. Where a second band is nearly level at the same wavevector, the mean includes the element with it too, which may be zero by symmetry. In the Born approximation the rate of scattering between them goes as its square. It isn't a mobility, and says nothing of scattering between other states. It's left out where the dopant mixes them strongly with further levels. It hasn't been checked against measurements."], "members": [{"member": "B", "note": "In r²SCAN and TASK the undoped host has a valley further into the gap than the edge that is followed.", "r²SCAN": 43.0, "TASK": 46.0, "LAK": 45.0}, {"member": "Al", "note": "In r²SCAN and TASK the undoped host has a valley further into the gap than the edge that is followed.", "r²SCAN": 61.0, "TASK": 66.0, "LAK": 66.0}, {"member": "Ga", "note": "In r²SCAN and TASK the undoped host has a valley further into the gap than the edge that is followed.", "r²SCAN": 68.0, "TASK": 75.0, "LAK": 75.0}, {"member": "In", "note": "In r²SCAN and TASK the undoped host has a valley further into the gap than the edge that is followed.", "r²SCAN": 120.0, "TASK": 130.0, "LAK": 130.0}], "agreement": {"margin": 10.0, "all methods": {"on_each_member's_sign": {"agree": 4, "disagree": 0}, "on_each_pair's_order": {"agree": 5, "disagree": 0, "too_close_to_tell": 1}}, "TASK against r²SCAN": {"on_each_member's_sign": {"agree": 4, "disagree": 0}, "on_each_pair's_order": {"agree": 5, "disagree": 0, "too_close_to_tell": 1}, "mean_difference": 6.25, "mean_absolute_difference_as_percent_of_the_mean_size": 8.6, "mean_absolute_difference_in_changes_between_members_as_percent_of_their_mean_size": 9.7}, "LAK against r²SCAN": {"on_each_member's_sign": {"agree": 4, "disagree": 0}, "on_each_pair's_order": {"agree": 5, "disagree": 0, "too_close_to_tell": 1}, "mean_difference": 6.0, "mean_absolute_difference_as_percent_of_the_mean_size": 8.2, "mean_absolute_difference_in_changes_between_members_as_percent_of_their_mean_size": 10.9}}}, {"quantity": "the scattering potential for electrons, in eV Å³", "methods_and_checks": ["Plane-wave PAW calculations in VASP 6.6.1 (our patched build) of ordered supercells with the undoped lattice, on r²SCAN's structures (with rVV10 in a layered host), with no spin–orbit coupling. Our own script unfolds their bands onto the host's. The array folds host states near the conduction edge onto each other, and the dopant's self-consistent potential mixes them. The scattering potential is the root-mean-square matrix element between those that first become nearly level, about 0.03 eV from the edge and 1.11 Å⁻¹ apart, times the cell's volume. Where a second band is nearly level at the same wavevector, the mean includes the element with it too, which may be zero by symmetry. In the Born approximation the rate of scattering between them goes as its square. It isn't a mobility, and says nothing of scattering between other states. It's left out where the dopant mixes them strongly with further levels. It hasn't been checked against measurements."], "members": [{"member": "C", "note": "In r²SCAN, TASK and LAK other states lie between the host's edges, so the cell's own gap is narrower. In r²SCAN and TASK the undoped host has a valley further into the gap than the edge that is followed.", "r²SCAN": 130.0, "TASK": 160.0, "LAK": 150.0}, {"member": "Si", "note": "In r²SCAN and TASK other states lie between the host's edges, so the cell's own gap is narrower. In r²SCAN and TASK the undoped host has a valley further into the gap than the edge that is followed.", "r²SCAN": 19.0, "TASK": 26.0, "LAK": 18.0}, {"member": "P", "note": "In r²SCAN and TASK the undoped host has a valley further into the gap than the edge that is followed.", "r²SCAN": 76.0, "TASK": 74.0, "LAK": 84.0}, {"member": "As", "note": "In r²SCAN and TASK the undoped host has a valley further into the gap than the edge that is followed.", "r²SCAN": 100.0, "TASK": 120.0, "LAK": 110.0}, {"member": "Sn", "note": "In r²SCAN and TASK other states lie between the host's edges, so the cell's own gap is narrower. In r²SCAN and TASK the undoped host has a valley further into the gap than the edge that is followed.", "r²SCAN": 35.0, "TASK": 34.0, "LAK": 35.0}, {"member": "Sb", "note": "In r²SCAN and TASK the undoped host has a valley further into the gap than the edge that is followed.", "r²SCAN": 16.0, "TASK": 22.0, "LAK": 21.0}, {"member": "Te", "note": "In TASK and LAK it has a moment. In r²SCAN, TASK and LAK its carriers are neither clearly free nor clearly bound. In r²SCAN and TASK the undoped host has a valley further into the gap than the edge that is followed.", "r²SCAN": 160.0}, {"member": "Bi", "note": "In r²SCAN and TASK the undoped host has a valley further into the gap than the edge that is followed.", "r²SCAN": 83.0, "TASK": 120.0, "LAK": 110.0}], "agreement": {"margin": 10.0, "all methods": {"on_each_member's_sign": {"agree": 7, "disagree": 0}, "on_each_pair's_order": {"agree": 17, "disagree": 0, "too_close_to_tell": 4}}, "TASK against r²SCAN": {"on_each_member's_sign": {"agree": 7, "disagree": 0}, "on_each_pair's_order": {"agree": 17, "disagree": 0, "too_close_to_tell": 4}, "mean_difference": 13.9, "mean_absolute_difference_as_percent_of_the_mean_size": 22.4, "mean_absolute_difference_in_changes_between_members_as_percent_of_their_mean_size": 35.0}, "LAK against r²SCAN": {"on_each_member's_sign": {"agree": 7, "disagree": 0}, "on_each_pair's_order": {"agree": 18, "disagree": 0, "too_close_to_tell": 3}, "mean_difference": 9.86, "mean_absolute_difference_as_percent_of_the_mean_size": 15.5, "mean_absolute_difference_in_changes_between_members_as_percent_of_their_mean_size": 23.4}}}, {"quantity": "the Fermi level's depth into the conduction band, in eV", "methods_and_checks": ["Plane-wave PAW calculations in VASP 6.6.1 (our patched build) of ordered supercells with the undoped lattice, on r²SCAN's structures (with rVV10 in a layered host), with no spin–orbit coupling. Our own script unfolds their bands onto the host's. The rise of the absorption edge, or of the Fermi level over the valence edge, missed our check: for 10 donors in oxides and GaN, HSE06's was always above the measured one, by a median of 0.24 eV, or 82%, and the meta-GGAs' by 0.23 to 0.29 eV. It had the right order in 39 of the 41 pairs of one lab's samples that differ by over 0.05 eV. Between two shapes of cell, for 120 donors and acceptors in r²SCAN, the dopant's effect on the Fermi level differed by a median of 0.006 eV (2% of its depth), and for one in ten by over 0.04 eV (9%). Its effect on the mass differed by under 4% of the mass for nine in ten."], "members": [{"member": "P", "note": "In r²SCAN and TASK the undoped host has a valley further into the gap than the edge that is followed.", "r²SCAN": 0.202, "TASK": 0.19, "LAK": 0.183}, {"member": "As", "note": "In r²SCAN and TASK the undoped host has a valley further into the gap than the edge that is followed.", "r²SCAN": 0.2, "TASK": 0.186, "LAK": 0.178}, {"member": "Sb", "note": "In r²SCAN and TASK the undoped host has a valley further into the gap than the edge that is followed.", "r²SCAN": 0.21, "TASK": 0.199, "LAK": 0.193}, {"member": "Bi", "note": "In r²SCAN and TASK the undoped host has a valley further into the gap than the edge that is followed.", "r²SCAN": 0.205, "TASK": 0.186, "LAK": 0.179}], "agreement": {"margin": 0.03, "all methods": {"on_each_member's_sign": {"agree": 4, "disagree": 0}, "on_each_pair's_order": {"agree": 0, "disagree": 0, "too_close_to_tell": 6}}, "TASK against r²SCAN": {"on_each_member's_sign": {"agree": 4, "disagree": 0}, "on_each_pair's_order": {"agree": 0, "disagree": 0, "too_close_to_tell": 6}, "mean_difference": -0.014, "mean_absolute_difference_as_percent_of_the_mean_size": 6.9, "mean_absolute_difference_in_changes_between_members_as_percent_of_their_mean_size": null}, "LAK against r²SCAN": {"on_each_member's_sign": {"agree": 4, "disagree": 0}, "on_each_pair's_order": {"agree": 0, "disagree": 0, "too_close_to_tell": 6}, "mean_difference": -0.021, "mean_absolute_difference_as_percent_of_the_mean_size": 10.3, "mean_absolute_difference_in_changes_between_members_as_percent_of_their_mean_size": null}}}, {"quantity": "the electrons' optical mass, in free electron masses", "methods_and_checks": ["Plane-wave PAW calculations in VASP 6.6.1 (our patched build) of ordered supercells with the undoped lattice, on r²SCAN's structures (with rVV10 in a layered host), with no spin–orbit coupling. Our own script unfolds their bands onto the host's. The masses missed our check against measured plasma energies: for 10 pairs of host and dopant, HSE06's median error was 32%, and the meta-GGAs' 19 to 34%. In HSE06, Mo in In₂O₃ got no mass, and counts as a miss. P in Ge was within 1%, Sn in In₂O₃ about 10% too light, C in GaAs 45% too heavy, and Nb in SrTiO₃ 65% too light. Two labs' masses for Al in ZnO themselves differ by a factor of 1.8. Between two shapes of cell, for 120 donors and acceptors in r²SCAN, the dopant's effect on the Fermi level differed by a median of 0.006 eV (2% of its depth), and for one in ten by over 0.04 eV (9%). Its effect on the mass differed by under 4% of the mass for nine in ten."], "members": [{"member": "P", "note": "In r²SCAN and TASK the undoped host has a valley further into the gap than the edge that is followed.", "r²SCAN": 0.137, "TASK": 0.141, "LAK": 0.154}, {"member": "As", "note": "In r²SCAN and TASK the undoped host has a valley further into the gap than the edge that is followed.", "r²SCAN": 0.138, "TASK": 0.143, "LAK": 0.157}, {"member": "Sb", "note": "In r²SCAN and TASK the undoped host has a valley further into the gap than the edge that is followed.", "r²SCAN": 0.134, "TASK": 0.139, "LAK": 0.151}, {"member": "Bi", "note": "In r²SCAN and TASK the undoped host has a valley further into the gap than the edge that is followed.", "r²SCAN": 0.137, "TASK": 0.145, "LAK": 0.159}], "agreement": {"margin": 0.01, "all methods": {"on_each_member's_sign": {"agree": 4, "disagree": 0}, "on_each_pair's_order": {"agree": 0, "disagree": 0, "too_close_to_tell": 6}}, "TASK against r²SCAN": {"on_each_member's_sign": {"agree": 4, "disagree": 0}, "on_each_pair's_order": {"agree": 0, "disagree": 0, "too_close_to_tell": 6}, "mean_difference": 0.0055, "mean_absolute_difference_as_percent_of_the_mean_size": 4.0, "mean_absolute_difference_in_changes_between_members_as_percent_of_their_mean_size": null}, "LAK against r²SCAN": {"on_each_member's_sign": {"agree": 4, "disagree": 0}, "on_each_pair's_order": {"agree": 0, "disagree": 0, "too_close_to_tell": 6}, "mean_difference": 0.0187, "mean_absolute_difference_as_percent_of_the_mean_size": 13.7, "mean_absolute_difference_in_changes_between_members_as_percent_of_their_mean_size": null}}}, {"quantity": "the electrons' optical mass over that of the undoped host's rigid bands with as many, less one, in %", "methods_and_checks": ["Plane-wave PAW calculations in VASP 6.6.1 (our patched build) of ordered supercells with the undoped lattice, on r²SCAN's structures (with rVV10 in a layered host), with no spin–orbit coupling. Our own script unfolds their bands onto the host's. Between two shapes of cell, for 120 donors and acceptors in r²SCAN, the dopant's effect on the Fermi level differed by a median of 0.006 eV (2% of its depth), and for one in ten by over 0.04 eV (9%). Its effect on the mass differed by under 4% of the mass for nine in ten."], "members": [{"member": "P", "note": "In r²SCAN and TASK the undoped host has a valley further into the gap than the edge that is followed.", "r²SCAN": 2.0, "TASK": 2.0, "LAK": 3.0}, {"member": "As", "note": "In r²SCAN and TASK the undoped host has a valley further into the gap than the edge that is followed.", "r²SCAN": 3.0, "TASK": 4.0, "LAK": 5.0}, {"member": "Sb", "note": "In r²SCAN and TASK the undoped host has a valley further into the gap than the edge that is followed.", "r²SCAN": 0.0, "TASK": 0.0, "LAK": 0.0}, {"member": "Bi", "note": "In r²SCAN and TASK the undoped host has a valley further into the gap than the edge that is followed.", "r²SCAN": 2.0, "TASK": 5.0, "LAK": 6.0}], "agreement": {"margin": 8.0, "all methods": {"on_each_member's_sign": {"agree": 0, "disagree": 0, "too_close_to_tell": 4}, "on_each_pair's_order": {"agree": 0, "disagree": 0, "too_close_to_tell": 6}}, "TASK against r²SCAN": {"on_each_member's_sign": {"agree": 0, "disagree": 0, "too_close_to_tell": 4}, "on_each_pair's_order": {"agree": 0, "disagree": 0, "too_close_to_tell": 6}, "mean_difference": 1.0, "mean_absolute_difference_as_percent_of_the_mean_size": null, "mean_absolute_difference_in_changes_between_members_as_percent_of_their_mean_size": null}, "LAK against r²SCAN": {"on_each_member's_sign": {"agree": 0, "disagree": 0, "too_close_to_tell": 4}, "on_each_pair's_order": {"agree": 0, "disagree": 0, "too_close_to_tell": 6}, "mean_difference": 1.75, "mean_absolute_difference_as_percent_of_the_mean_size": null, "mean_absolute_difference_in_changes_between_members_as_percent_of_their_mean_size": null}}}, {"quantity": "the rise of the vertical absorption edge with electrons, at the undoped lattice, in eV", "methods_and_checks": ["Plane-wave PAW calculations in VASP 6.6.1 (our patched build) of ordered supercells with the undoped lattice, on r²SCAN's structures (with rVV10 in a layered host), with no spin–orbit coupling. Our own script unfolds their bands onto the host's. None of these functionals has the carriers' dynamical screening, which narrows a real doped crystal's gap, and only the hybrid has part of their exchange. The rise of the absorption edge, or of the Fermi level over the valence edge, missed our check: for 10 donors in oxides and GaN, HSE06's was always above the measured one, by a median of 0.24 eV, or 82%, and the meta-GGAs' by 0.23 to 0.29 eV. It had the right order in 39 of the 41 pairs of one lab's samples that differ by over 0.05 eV."], "members": [{"member": "P", "note": "In r²SCAN and TASK the undoped host has a valley further into the gap than the edge that is followed.", "r²SCAN": 0.254, "TASK": 0.258, "LAK": 0.135}, {"member": "As", "note": "In r²SCAN and TASK the undoped host has a valley further into the gap than the edge that is followed.", "r²SCAN": 0.251, "TASK": 0.253, "LAK": 0.13}, {"member": "Sb", "note": "In r²SCAN and TASK the undoped host has a valley further into the gap than the edge that is followed.", "r²SCAN": 0.274, "TASK": 0.279, "LAK": 0.158}, {"member": "Bi", "note": "In r²SCAN and TASK the undoped host has a valley further into the gap than the edge that is followed.", "r²SCAN": 0.256, "TASK": 0.249, "LAK": 0.128}], "agreement": {"margin": 0.03, "all methods": {"on_each_member's_sign": {"agree": 4, "disagree": 0}, "on_each_pair's_order": {"agree": 0, "disagree": 0, "too_close_to_tell": 6}}, "TASK against r²SCAN": {"on_each_member's_sign": {"agree": 4, "disagree": 0}, "on_each_pair's_order": {"agree": 0, "disagree": 0, "too_close_to_tell": 6}, "mean_difference": 0.001, "mean_absolute_difference_as_percent_of_the_mean_size": 1.7, "mean_absolute_difference_in_changes_between_members_as_percent_of_their_mean_size": null}, "LAK against r²SCAN": {"on_each_member's_sign": {"agree": 4, "disagree": 0}, "on_each_pair's_order": {"agree": 0, "disagree": 0, "too_close_to_tell": 6}, "mean_difference": -0.121, "mean_absolute_difference_as_percent_of_the_mean_size": 46.8, "mean_absolute_difference_in_changes_between_members_as_percent_of_their_mean_size": null}}}]}